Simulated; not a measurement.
{"series": "The ions of ZrCl(OH)ₙ, in the gas", "what_changes": "the number of OH ligands, n", "about": "These values are gathered from the members' own records, and the series may have further members that aren't given here. A pair of members is compared in the methods that have both. The methods disagree on it if two put it in opposite orders, each by more than any stated margin, and it's otherwise too close to tell if one is within that margin. Signs are counted likewise. A percentage is null where the mean size is within the margin. Agreement between methods doesn't show that they're right.", "quantities": [{"quantity": "the vertical ionisation energy, in eV", "methods_and_checks": ["Single points in PySCF, in a triple-zeta basis with diffuse functions (quadruple zeta for CCSD(T)), on ωB97X-D3(BJ) structures, with a shared spin–orbit shift and, unless the value is vertical, zero-point energy. A member may never have been made. The check that follows covers only the members that are marked as within it. On 24 measured vertical ionisation energies of transition metals' compounds (d⁰ and d¹⁰ halides and oxides, metallocenes and two carbonyls), ωB97M-V is off by a mean of 0.22 eV (2.3%), which passes the limit of 5% that was set beforehand, as do its trends."], "members": [{"member": "ZrCl", "note": "It's within the check. The doublet of ZrCl lies too close to its quartet to be sure of its spin.", "ωB97M-V": 6.63, "PBE0-D3(BJ)": 6.76, "r²SCAN-D4": 6.79, "B2GP-PLYP-D3(BJ)": 6.58, "CCSD(T)": 6.61}, {"member": "ZrCl(OH)", "note": "The lowest state of ZrCl(OH)⁺ at the neutral's structure differs from the neutral's by more than one electron's orbital, so a spectrum's first strong band may be another's. The singlet of ZrCl(OH) lies too close to its triplet to be sure of its spin.", "ωB97M-V": 6.86, "PBE0-D3(BJ)": 7.01, "r²SCAN-D4": 7.05, "B2GP-PLYP-D3(BJ)": 6.96, "CCSD(T)": 7.03}, {"member": "ZrCl(OH)2", "ωB97M-V": 7.07, "PBE0-D3(BJ)": 7.1, "r²SCAN-D4": 7.07, "B2GP-PLYP-D3(BJ)": 7.07, "CCSD(T)": 7.11}, {"member": "ZrCl(OH)3", "ωB97M-V": 11.08, "PBE0-D3(BJ)": 10.72, "r²SCAN-D4": 10.36, "B2GP-PLYP-D3(BJ)": 11.04, "CCSD(T)": 11.11}], "agreement": {"margin": 0.05, "all methods": {"on_each_member's_sign": {"agree": 4, "disagree": 0}, "on_each_pair's_order": {"agree": 5, "disagree": 0, "too_close_to_tell": 1}}, "PBE0-D3(BJ) against ωB97M-V": {"on_each_member's_sign": {"agree": 4, "disagree": 0}, "on_each_pair's_order": {"agree": 6, "disagree": 0}, "mean_difference": -0.0125, "mean_absolute_difference_as_percent_of_the_mean_size": 2.1, "mean_absolute_difference_in_changes_between_members_as_percent_of_their_mean_size": 12.0}, "r²SCAN-D4 against ωB97M-V": {"on_each_member's_sign": {"agree": 4, "disagree": 0}, "on_each_pair's_order": {"agree": 5, "disagree": 0, "too_close_to_tell": 1}, "mean_difference": -0.0925, "mean_absolute_difference_as_percent_of_the_mean_size": 3.4, "mean_absolute_difference_in_changes_between_members_as_percent_of_their_mean_size": 21.3}, "B2GP-PLYP-D3(BJ) against ωB97M-V": {"on_each_member's_sign": {"agree": 4, "disagree": 0}, "on_each_pair's_order": {"agree": 6, "disagree": 0}, "mean_difference": 0.0025, "mean_absolute_difference_as_percent_of_the_mean_size": 0.6, "mean_absolute_difference_in_changes_between_members_as_percent_of_their_mean_size": 3.6}, "CCSD(T) against ωB97M-V": {"on_each_member's_sign": {"agree": 4, "disagree": 0}, "on_each_pair's_order": {"agree": 6, "disagree": 0}, "mean_difference": 0.055, "mean_absolute_difference_as_percent_of_the_mean_size": 0.8, "mean_absolute_difference_in_changes_between_members_as_percent_of_their_mean_size": 4.3}}}, {"quantity": "the adiabatic ionisation energy, in eV", "methods_and_checks": ["Single points in PySCF, in a triple-zeta basis with diffuse functions (quadruple zeta for CCSD(T)), on ωB97X-D3(BJ) structures, with a shared spin–orbit shift and, unless the value is vertical, zero-point energy. A member may never have been made. Each ion has the lowest form that any start reached. Other isomers weren't searched for, and may lie lower. The check that follows covers only the members that are marked as within it. On 23 measured adiabatic ionisation energies of transition metals' compounds (small oxides, carbonyls, Cp compounds and three monofluorides), ωB97M-V is off by a mean of 0.22 eV (2.9%), which passes the limit of 5% that was set beforehand, as do its trends."], "members": [{"member": "ZrCl", "note": "The doublet of ZrCl lies too close to its quartet to be sure of its spin.", "ωB97M-V": 6.52, "PBE0-D3(BJ)": 6.62, "r²SCAN-D4": 6.67, "B2GP-PLYP-D3(BJ)": 6.46, "CCSD(T)": 6.48}, {"member": "ZrCl(OH)", "note": "The singlet of ZrCl(OH) lies too close to its triplet to be sure of its spin.", "ωB97M-V": 6.64, "PBE0-D3(BJ)": 6.69, "r²SCAN-D4": 6.67, "B2GP-PLYP-D3(BJ)": 6.69, "CCSD(T)": 6.72}, {"member": "ZrCl(OH)2", "ωB97M-V": 6.87, "PBE0-D3(BJ)": 6.85, "r²SCAN-D4": 6.84, "B2GP-PLYP-D3(BJ)": 6.88, "CCSD(T)": 6.92}, {"member": "ZrCl(OH)3", "note": "ZrCl(OH)3⁺ keeps 1 imaginary mode, of up to 138i cm⁻¹, which pushing the atoms that way didn't remove.", "ωB97M-V": 10.45, "PBE0-D3(BJ)": 10.27, "r²SCAN-D4": 10.18, "B2GP-PLYP-D3(BJ)": 10.48, "CCSD(T)": 10.59}], "agreement": {"margin": 0.05, "all methods": {"on_each_member's_sign": {"agree": 4, "disagree": 0}, "on_each_pair's_order": {"agree": 5, "disagree": 0, "too_close_to_tell": 1}}, "PBE0-D3(BJ) against ωB97M-V": {"on_each_member's_sign": {"agree": 4, "disagree": 0}, "on_each_pair's_order": {"agree": 6, "disagree": 0}, "mean_difference": -0.0125, "mean_absolute_difference_as_percent_of_the_mean_size": 1.1, "mean_absolute_difference_in_changes_between_members_as_percent_of_their_mean_size": 7.6}, "r²SCAN-D4 against ωB97M-V": {"on_each_member's_sign": {"agree": 4, "disagree": 0}, "on_each_pair's_order": {"agree": 5, "disagree": 0, "too_close_to_tell": 1}, "mean_difference": -0.03, "mean_absolute_difference_as_percent_of_the_mean_size": 1.6, "mean_absolute_difference_in_changes_between_members_as_percent_of_their_mean_size": 11.0}, "B2GP-PLYP-D3(BJ) against ωB97M-V": {"on_each_member's_sign": {"agree": 4, "disagree": 0}, "on_each_pair's_order": {"agree": 6, "disagree": 0}, "mean_difference": 0.0075, "mean_absolute_difference_as_percent_of_the_mean_size": 0.5, "mean_absolute_difference_in_changes_between_members_as_percent_of_their_mean_size": 2.9}, "CCSD(T) against ωB97M-V": {"on_each_member's_sign": {"agree": 4, "disagree": 0}, "on_each_pair's_order": {"agree": 6, "disagree": 0}, "mean_difference": 0.0575, "mean_absolute_difference_as_percent_of_the_mean_size": 1.0, "mean_absolute_difference_in_changes_between_members_as_percent_of_their_mean_size": 4.7}}}, {"quantity": "the adiabatic electron affinity, in eV", "methods_and_checks": ["Single points in PySCF, in a triple-zeta basis with diffuse functions (quadruple zeta for CCSD(T)), on ωB97X-D3(BJ) structures, with a shared spin–orbit shift and, unless the value is vertical, zero-point energy. A member may never have been made. Each ion has the lowest form that any start reached. Other isomers weren't searched for, and may lie lower. The check that follows covers only the members that are marked as within it. On 36 measured adiabatic electron affinities of transition metals' compounds (mostly oxides and carbonyls, with only two halides), ωB97M-V is off by a mean of 0.20 eV (9.8%), which passes the limit of 12% that was set beforehand, as do its trends."], "members": [{"member": "ZrCl", "note": "The doublet of ZrCl lies too close to its quartet to be sure of its spin. In the reference determinant of B2GP-PLYP-D3(BJ), ZrCl⁻ is a mixture of spins (⟨S²⟩ is 2.22, against 2.00 for a pure triplet), which makes B2GP-PLYP-D3(BJ) less sure.", "ωB97M-V": 1.13, "PBE0-D3(BJ)": 0.95, "r²SCAN-D4": 0.9, "B2GP-PLYP-D3(BJ)": 1.08, "CCSD(T)": 1.3}, {"member": "ZrCl(OH)", "note": "The singlet of ZrCl(OH) lies too close to its triplet to be sure of its spin.", "ωB97M-V": 1.09, "PBE0-D3(BJ)": 0.84, "r²SCAN-D4": 0.85, "B2GP-PLYP-D3(BJ)": 1.03, "CCSD(T)": 1.15}, {"member": "ZrCl(OH)2", "ωB97M-V": 0.59, "PBE0-D3(BJ)": 0.53, "r²SCAN-D4": 0.5, "B2GP-PLYP-D3(BJ)": 0.63, "CCSD(T)": 0.73}, {"member": "ZrCl(OH)3", "note": "In ωB97M-V the anion lies above the neutral and a free electron, so it's at best metastable.", "ωB97M-V": -0.03, "PBE0-D3(BJ)": -0.01, "r²SCAN-D4": 0.07, "B2GP-PLYP-D3(BJ)": -0.07, "CCSD(T)": -0.02}], "agreement": {"margin": 0.05, "all methods": {"on_each_member's_sign": {"agree": 3, "disagree": 1}, "on_each_pair's_order": {"agree": 5, "disagree": 0, "too_close_to_tell": 1}}, "PBE0-D3(BJ) against ωB97M-V": {"on_each_member's_sign": {"agree": 3, "disagree": 0, "too_close_to_tell": 1}, "on_each_pair's_order": {"agree": 5, "disagree": 0, "too_close_to_tell": 1}, "mean_difference": -0.117, "mean_absolute_difference_as_percent_of_the_mean_size": 18.0, "mean_absolute_difference_in_changes_between_members_as_percent_of_their_mean_size": 23.4}, "r²SCAN-D4 against ωB97M-V": {"on_each_member's_sign": {"agree": 3, "disagree": 0, "too_close_to_tell": 1}, "on_each_pair's_order": {"agree": 5, "disagree": 0, "too_close_to_tell": 1}, "mean_difference": -0.115, "mean_absolute_difference_as_percent_of_the_mean_size": 23.2, "mean_absolute_difference_in_changes_between_members_as_percent_of_their_mean_size": 29.1}, "B2GP-PLYP-D3(BJ) against ωB97M-V": {"on_each_member's_sign": {"agree": 3, "disagree": 0, "too_close_to_tell": 1}, "on_each_pair's_order": {"agree": 5, "disagree": 0, "too_close_to_tell": 1}, "mean_difference": -0.0275, "mean_absolute_difference_as_percent_of_the_mean_size": 6.7, "mean_absolute_difference_in_changes_between_members_as_percent_of_their_mean_size": 7.8}, "CCSD(T) against ωB97M-V": {"on_each_member's_sign": {"agree": 3, "disagree": 0, "too_close_to_tell": 1}, "on_each_pair's_order": {"agree": 5, "disagree": 0, "too_close_to_tell": 1}, "mean_difference": 0.095, "mean_absolute_difference_as_percent_of_the_mean_size": 13.4, "mean_absolute_difference_in_changes_between_members_as_percent_of_their_mean_size": 14.1}}}, {"quantity": "the peak of the total cross section for ionisation by electrons, in Å²", "methods_and_checks": ["The binary-encounter-Bethe (BEB) model, on PySCF's Hartree–Fock orbitals with its threshold moved to DFT's ionisation energy, or on G₀W₀'s levels from ωB97X-D3(BJ). Both have core potentials beyond Ne. On 1 measured peak cross section of a transition metal's compound, BEB on Hartree–Fock's levels is off by 0.30 Å² (2.0%), but that is too few to judge."], "members": [{"member": "ZrCl", "note": "The doublet of ZrCl lies too close to its quartet to be sure of its spin.", "BEB on Hartree–Fock's levels": 10.3, "BEB on G₀W₀'s levels": 10.7}, {"member": "ZrCl(OH)", "note": "The singlet of ZrCl(OH) lies too close to its triplet to be sure of its spin.", "BEB on Hartree–Fock's levels": 9.97, "BEB on G₀W₀'s levels": 11.4}, {"member": "ZrCl(OH)2", "BEB on Hartree–Fock's levels": 11.0, "BEB on G₀W₀'s levels": 12.6}, {"member": "ZrCl(OH)3", "BEB on Hartree–Fock's levels": 12.2, "BEB on G₀W₀'s levels": 14.1}], "agreement": {"BEB on G₀W₀'s levels against BEB on Hartree–Fock's levels": {"on_each_member's_sign": {"agree": 4, "disagree": 0}, "on_each_pair's_order": {"agree": 5, "disagree": 1}, "mean_difference": 1.33, "mean_absolute_difference_as_percent_of_the_mean_size": 12.3, "mean_absolute_difference_in_changes_between_members_as_percent_of_their_mean_size": 63.2}}}, {"quantity": "the mean static electronic polarisability, in Å³", "methods_and_checks": ["ωB97M-V without its VV10 term, in PySCF, with all electrons in x2c-TZVPPall and diffuse functions. The polarisability is the electronic part alone, from the dipole in small static fields. The check that follows covers only the members that are marked as within it. On 16 measured polarisabilities (of hydrides, halides, three metallocenes and OsO4), ωB97M-V is off by a mean of 0.31 Å³ (3.6%), which passes the limit of 6% that was set beforehand, as do its trends."], "members": [{"member": "ZrCl", "note": "The doublet of ZrCl lies too close to its quartet to be sure of its spin.", "ωB97M-V": 17.8}, {"member": "ZrCl(OH)", "note": "The singlet of ZrCl(OH) lies too close to its triplet to be sure of its spin.", "ωB97M-V": 13.7}, {"member": "ZrCl(OH)2", "ωB97M-V": 10.4}, {"member": "ZrCl(OH)3", "ωB97M-V": 9.87}]}]}